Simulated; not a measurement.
{"series": "The size of Zn on a site of Al in metals", "what_changes": "the host", "about": "These values are gathered from the members' own records, and the series may have further members that aren't given here. A pair of members is compared in the methods that have both. The methods disagree on it if two put it in opposite orders, each by more than any stated margin, and it's otherwise too close to tell if one is within that margin. Signs are counted likewise. A percentage is null where the mean size is within the margin. Agreement between methods doesn't show that they're right.", "quantities": [{"quantity": "the relaxation volume, in Å³", "methods_and_checks": ["Plane-wave PAW DFT, from supercells' stresses, with each method on its own lattice. On about 4×4×4 k-points the main method (PBEsol, or RPBE in Fe, Co and Ni) missed 63 measured volumes of solutes and vacancies in elemental metals by just over 25% of their mean size on average, with every clear sign right, which narrowly fails a mark that was set beforehand. It was worst in iron and for both vacancies that were checked, whose contractions came out about twice the measured ones. No compound was checked. The series' departures from straight lines depend on the k-mesh, and are unsure."], "members": [{"member": "B2 NiAl", "PBEsol": -0.5, "r²SCAN": -0.3, "RPBE": 0.2}, {"member": "B2 RuAl", "PBEsol": 0.0, "r²SCAN": 0.1, "RPBE": 0.5}, {"member": "L1₂ Al3Sc", "PBEsol": -1.5, "r²SCAN": -1.2, "RPBE": -0.7}, {"member": "θ-phase CuAl2", "PBEsol": -1.2, "r²SCAN": -0.9, "RPBE": -0.2}], "agreement": {"margin": 0.7, "all methods": {"on_each_member's_sign": {"agree": 0, "disagree": 0, "too_close_to_tell": 4}, "on_each_pair's_order": {"agree": 2, "disagree": 0, "too_close_to_tell": 4}}, "r²SCAN against PBEsol": {"on_each_member's_sign": {"agree": 2, "disagree": 0, "too_close_to_tell": 2}, "on_each_pair's_order": {"agree": 3, "disagree": 0, "too_close_to_tell": 3}, "mean_difference": 0.225, "mean_absolute_difference_as_percent_of_the_mean_size": 28.1, "mean_absolute_difference_in_changes_between_members_as_percent_of_their_mean_size": 13.5}, "RPBE against PBEsol": {"on_each_member's_sign": {"agree": 0, "disagree": 0, "too_close_to_tell": 4}, "on_each_pair's_order": {"agree": 2, "disagree": 0, "too_close_to_tell": 4}, "mean_difference": 0.75, "mean_absolute_difference_as_percent_of_the_mean_size": 93.8, "mean_absolute_difference_in_changes_between_members_as_percent_of_their_mean_size": 30.8}}}]}